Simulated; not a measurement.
{"molecule": "BMe(NH2)2", "what": "How diamino(methyl)borane ionises, takes up an electron and breaks into ions, in the gas", "formula": "CH7BN2", "ligands": {"Me": "methyl", "NH2": "amido"}, "about": "Each species is calculated as one molecule in vacuum, in its lowest form found. Molecules are chosen to fill series, and some have never been made.", "series": ["The ions of MMe(NH2)2, in the gas", "The ions of B(NH2)2X, in the gas", "The ions of BMeX2, in the gas", "The ions of BMe₃₋ₙ(NH2)ₙ, in the gas", "The ions of BMe(NH2)ₙ, in the gas", "Ions by the loss of Me from MMe(NH2)2, in the gas", "Ions by the loss of X from B(NH2)2X, in the gas", "Ions by the loss of Me from BMeX2, in the gas", "Ions by the loss of Me from BMe₃₋ₙ(NH2)ₙ, in the gas", "Ions by the loss of Me from BMe(NH2)ₙ, in the gas", "Ions by the loss of NH2 from MMe(NH2)2, in the gas", "Ions by the loss of NH2 from B(NH2)2X, in the gas", "Ions by the loss of X from BMeX2, in the gas", "Ions by the loss of NH2 from BMe₃₋ₙ(NH2)ₙ, in the gas"], "method": {"program": "PySCF 2.15.1, with density fitting. Our own code converges most of its orbitals, by direct minimisation, moves the atoms, and does some of its sums in a faster order.", "structures": "Relaxed in ωB97X-D3(BJ) and def2-TZVP (def2-SVP on C and H past 12 atoms), with core potentials beyond Kr, and with diffuse s and p functions for an anion. Differences of its forces gave the harmonic vibrations. Hirshfeld's charges and spins rest on spherical, spin-restricted Hartree–Fock atoms in their ground configurations, with fractional fillings.", "search": "A neutral's shapes, conformers and spins were searched with the learned potential OrbMol-v2, and then with DFT. Each ion was relaxed in its likely spins, first in def2-SVP, from the neutral's structure, from forms that the potential proposed and, with up to 8 atoms, from stretched and bent ones. It's the lowest form that any start reached, even if its bonds changed. Other isomers weren't searched for, and may lie lower.", "energies": "Differences of single points on those structures, with all electrons and scalar relativity (X2C), in x2c-TZVPPall with diffuse s, p and d functions (on H, x2c-TZVPall with a diffuse s). Each electronic state is the lowest found in ωB97X-D3(BJ), and the other methods start from it. Open shells are unrestricted, and so is a singlet where that was found to lower it. The main method is ωB97M-V, whose VV10 term is added after convergence, and B2GP-PLYP is a double hybrid. Each species has the spin that is lowest in ωB97M-V, unless all three other functionals put another lower. PBE0, and r²SCAN more so, tend to spread a hole or an extra electron too widely, which makes such ions too stable. An anion counts only if it holds its electron, in ωB97M-V and at its own structure, since the energy of one that doesn't depends on the basis.", "CCSD(T)": "On BHandHLYP's determinant of the same state, in x2c-QZVPPall with diffuse s to f functions (on H, x2c-TZVPPall with diffuse s and p). The empty orbitals are cut to the natural ones with fillings over about 10⁻⁴, and MP2 adds the rest. The valence is correlated, with the outer core of groups 1 to 12 and the filled d shell of groups 13 and 14. It isn't extrapolated to a complete basis.", "shared_terms": "Every method's value includes the same spin–orbit shift, from two-component X2C with Boettger's screening, in a split-valence basis, with 30% exact and 70% non-collinear Slater exchange, whose spin part is scaled where a transition metal's spin would otherwise change. In tests that scaling itself lowered a state by up to 0.14 eV (2% of an ionisation energy), and which states had it isn't recorded. The shift can also miss much of a degenerate level's lowering, which matters most in small radicals of heavy metals. Adiabatic values and thresholds are for 0 K, with the same unscaled zero-point energies. Vertical ones have none. An affinity is positive where the anion lies below the neutral.", "neutrals_whose_search_was_refined_in_PBE0-D3(BJ)_in_dft": ["BMe(NH2)2", "B(NH2)2", "CH3", "BMe(NH2)", "NH2"]}, "checks_against_measurements": ["On 58 measured vertical ionisation energies of main-group molecules (all closed-shell, and mostly halides, hydrides and organics), ωB97M-V is off by a mean of 0.14 eV (1.3%), which passes the limit of 3% that was set beforehand, as do its trends. Its mean signed error is -0.7%, and its largest is 0.64 eV. Its differences between related molecules are 8% off, and 123 of the 123 that are clearly not zero have the right sign. The other methods' mean errors are PBE0-D3(BJ) 2.6% on 58, r²SCAN-D4 3.9% on 58, B2GP-PLYP-D3(BJ) 1.5% on 58, CCSD(T) 0.8% on 57.", "On 34 measured adiabatic ionisation energies of main-group molecules (mostly small hydrides, halides and alkyls, and none of Ga, In, Sn or Zn), ωB97M-V is off by a mean of 0.16 eV (1.6%), which passes the limit of 3% that was set beforehand, as do its trends. It had no case like this one, so this counts as unchecked.", "On 16 measured thresholds of dissociative ionisation (of halomethanes, three hydrides and three carbonyls), ωB97M-V is off by a mean of 0.25 eV (2.1%), which passes the limit of 3% that was set beforehand, as do its trends. It had no case like this one, so this counts as unchecked.", "Vertical affinities and the other thresholds have no check of their own."], "check_of_the_search": "120 of these molecules, of up to 25 atoms, were drawn at random and calculated again from other starts, with twice the search. Of 63 main-group ones, 59 kept their ionisation energies and adiabatic affinity within 0.05 eV (about 0.5% of an ionisation energy), and in 1 a value changed by over 0.2 eV or only one search found the ion. Of 57 with a transition metal, 54 kept their ionisation energies and adiabatic affinity within 0.05 eV (about 0.5% of an ionisation energy), and in none a value changed by over 0.2 eV or only one search found the ion.", "check_in_a_second_code": "Psi4 1.11 repeated ωB97M-V's single points for 56 small molecules drawn at random, from its own first guess and with no search for the electronic state. Of 99 adiabatic ionisation energies and affinities, 88 agree within 0.02 eV (about 0.2% of an ionisation energy, or 1% of an affinity), and 9 differ by over 0.1 eV. In 8 of those Psi4's total energies are the higher, as they would be if it stopped in a higher state. The median difference is 0.3 meV. ", "ionisation": {"vertical_ionisation_energy": {"eV": {"ωB97M-V": 9.24, "PBE0-D3(BJ)": 9.01, "r²SCAN-D4": 8.86, "B2GP-PLYP-D3(BJ)": 9.21, "CCSD(T)": 9.31}, "agreement": "They agree on its sign, and span 0.45 eV (5% of ωB97M-V's).", "of_which_eV": {"spin–orbit": 0.0}}, "adiabatic_ionisation_energy": {"eV": {"ωB97M-V": 9.11, "PBE0-D3(BJ)": 8.89, "r²SCAN-D4": 8.74, "B2GP-PLYP-D3(BJ)": 9.08, "CCSD(T)": 9.18}, "agreement": "They agree on its sign, and span 0.44 eV (5% of ωB97M-V's).", "of_which_eV": {"zero-point": -0.03, "spin–orbit": 0.0}}, "the_ion's_relaxation_from_the_neutral's_structure_in_ωB97M-V_eV": -0.11, "the_orbital_that_is_emptied_in_ωB97M-V": {"percent_on": {"N 2p": 100}, "rms_radius_Å": 1.6, "without_that_electron_it_is_a": "doublet"}}, "attachment": {"notes": ["At the neutral's structure, BMe(NH2)2⁻ isn't bound in these calculations, so no vertical affinity is given.", "No form of BMe(NH2)2⁻ was found that holds its electron and lies less than 1 eV above BMe(NH2)2, in ωB97X-D3(BJ) and without zero-point energy."]}, "breaking": {"a_threshold_is": "The least energy that an electron has to bring, for two parts at rest in their lowest forms. An ion can appear later than that, since no barrier or rate of breaking is calculated, and attachment happens only at the molecule's resonances, which aren't calculated either. A negative threshold means that the step gives out energy. To break a bond into neutrals or an ion pair, an electron usually has to excite the molecule first, which can take several eV more than the energy given. Only the breaks that are listed were calculated, and another, such as one within a ligand or the loss of H2 or HX, may need less.", "breaks": [{"parts": [{"species": "B(NH2)2", "name": "diamidoboron", "spins": {"B(NH2)2": "doublet", "B(NH2)2⁺": "singlet", "B(NH2)2⁻": "singlet"}, "in_ωB97M-V_eV": {"adiabatic ionisation energy": 5.65, "adiabatic electron affinity": 0.06}}, {"species": "CH3", "name": "methyl radical", "spins": {"CH3": "doublet", "CH3⁺": "singlet", "CH3⁻": "singlet"}, "in_ωB97M-V_eV": {"adiabatic ionisation energy": 9.74, "adiabatic electron affinity": 0.05}}], "thresholds": [{"bond dissociation energy at 0 K": "BMe(NH2)2 → B(NH2)2 + CH3", "eV": {"ωB97M-V": 4.55, "PBE0-D3(BJ)": 4.33, "r²SCAN-D4": 4.1, "B2GP-PLYP-D3(BJ)": 4.38, "CCSD(T)": 4.46}, "agreement": "They agree on its sign, and span 0.45 eV (10% of ωB97M-V's).", "of_which_eV": {"zero-point": -0.27, "spin–orbit": 0.0}}, {"dissociative ionisation": "e⁻ + BMe(NH2)2 → B(NH2)2⁺ + CH3 + 2 e⁻", "eV": {"ωB97M-V": 10.2, "PBE0-D3(BJ)": 10.22, "r²SCAN-D4": 10.06, "B2GP-PLYP-D3(BJ)": 10.16, "CCSD(T)": 10.28}, "agreement": "They agree on its sign, and span 0.22 eV (2% of ωB97M-V's).", "of_which_eV": {"zero-point": -0.23, "spin–orbit": 0.0}, "dissociation_energy_of_BMe(NH2)2⁺_into_these_in_ωB97M-V_eV": 1.09}, {"dissociative ionisation": "e⁻ + BMe(NH2)2 → B(NH2)2 + CH3⁺ + 2 e⁻", "eV": {"ωB97M-V": 14.29, "PBE0-D3(BJ)": 14.32, "r²SCAN-D4": 14.26, "B2GP-PLYP-D3(BJ)": 14.16, "CCSD(T)": 14.26}, "agreement": "They agree on its sign, and span 0.16 eV (1% of ωB97M-V's).", "of_which_eV": {"zero-point": -0.23, "spin–orbit": 0.0}, "dissociation_energy_of_BMe(NH2)2⁺_into_these_in_ωB97M-V_eV": 5.18}, {"dissociative attachment": "e⁻ + BMe(NH2)2 → B(NH2)2⁻ + CH3", "eV": {"ωB97M-V": 4.49, "PBE0-D3(BJ)": 4.44, "r²SCAN-D4": 4.24, "B2GP-PLYP-D3(BJ)": 4.41, "CCSD(T)": 4.3}, "agreement": "They agree on its sign, and span 0.25 eV (6% of ωB97M-V's).", "of_which_eV": {"zero-point": -0.34, "spin–orbit": 0.0}}, {"dissociative attachment": "e⁻ + BMe(NH2)2 → B(NH2)2 + CH3⁻", "eV": {"ωB97M-V": 4.5, "PBE0-D3(BJ)": 4.41, "r²SCAN-D4": 4.23, "B2GP-PLYP-D3(BJ)": 4.43, "CCSD(T)": 4.4}, "agreement": "They agree on its sign, and span 0.27 eV (6% of ωB97M-V's).", "of_which_eV": {"zero-point": -0.3, "spin–orbit": 0.0}}, {"ion pair": "e⁻ + BMe(NH2)2 → B(NH2)2⁺ + CH3⁻ + e⁻", "eV": {"ωB97M-V": 10.15, "PBE0-D3(BJ)": 10.3, "r²SCAN-D4": 10.19, "B2GP-PLYP-D3(BJ)": 10.21, "CCSD(T)": 10.23}, "agreement": "They agree on its sign, and span 0.15 eV (1% of ωB97M-V's).", "of_which_eV": {"zero-point": -0.26, "spin–orbit": 0.0}}]}, {"parts": [{"species": "BMe(NH2)", "name": "amido(methyl)boron", "spins": {"BMe(NH2)": "doublet", "BMe(NH2)⁺": "singlet", "BMe(NH2)⁻": "singlet"}, "in_ωB97M-V_eV": {"adiabatic ionisation energy": 5.92, "adiabatic electron affinity": 0.01}}, {"species": "NH2", "name": "amino radical", "spins": {"NH2": "doublet", "NH2⁺": "triplet", "NH2⁻": "singlet"}, "in_ωB97M-V_eV": {"adiabatic ionisation energy": 11.11, "adiabatic electron affinity": 0.67}}], "thresholds": [{"bond dissociation energy at 0 K": "BMe(NH2)2 → BMe(NH2) + NH2", "eV": {"ωB97M-V": 5.52, "PBE0-D3(BJ)": 5.3, "r²SCAN-D4": 5.12, "B2GP-PLYP-D3(BJ)": 5.39, "CCSD(T)": 5.43}, "agreement": "They agree on its sign, and span 0.40 eV (7% of ωB97M-V's).", "of_which_eV": {"zero-point": -0.27, "spin–orbit": 0.0}}, {"dissociative ionisation": "e⁻ + BMe(NH2)2 → BMe(NH2)⁺ + NH2 + 2 e⁻", "eV": {"ωB97M-V": 11.44, "PBE0-D3(BJ)": 11.46, "r²SCAN-D4": 11.33, "B2GP-PLYP-D3(BJ)": 11.44, "CCSD(T)": 11.55}, "agreement": "They agree on its sign, and span 0.22 eV (2% of ωB97M-V's).", "of_which_eV": {"zero-point": -0.3, "spin–orbit": 0.0}, "dissociation_energy_of_BMe(NH2)2⁺_into_these_in_ωB97M-V_eV": 2.34}, {"dissociative ionisation": "e⁻ + BMe(NH2)2 → BMe(NH2) + NH2⁺ + 2 e⁻", "eV": {"ωB97M-V": 16.63, "PBE0-D3(BJ)": 16.4, "r²SCAN-D4": 16.21, "B2GP-PLYP-D3(BJ)": 16.47, "CCSD(T)": 16.55}, "agreement": "They agree on its sign, and span 0.42 eV (3% of ωB97M-V's).", "of_which_eV": {"zero-point": -0.33, "spin–orbit": 0.0}, "dissociation_energy_of_BMe(NH2)2⁺_into_these_in_ωB97M-V_eV": 7.52}, {"dissociative attachment": "e⁻ + BMe(NH2)2 → BMe(NH2)⁻ + NH2", "eV": {"ωB97M-V": 5.52, "PBE0-D3(BJ)": 5.44, "r²SCAN-D4": 5.29, "B2GP-PLYP-D3(BJ)": 5.46, "CCSD(T)": 5.31}, "agreement": "They agree on its sign, and span 0.23 eV (4% of ωB97M-V's).", "of_which_eV": {"zero-point": -0.33, "spin–orbit": 0.0}}, {"dissociative attachment": "e⁻ + BMe(NH2)2 → BMe(NH2) + NH2⁻", "eV": {"ωB97M-V": 4.85, "PBE0-D3(BJ)": 4.76, "r²SCAN-D4": 4.59, "B2GP-PLYP-D3(BJ)": 4.75, "CCSD(T)": 4.7}, "agreement": "They agree on its sign, and span 0.26 eV (5% of ωB97M-V's).", "of_which_eV": {"zero-point": -0.28, "spin–orbit": 0.0}}, {"ion pair": "e⁻ + BMe(NH2)2 → BMe(NH2)⁺ + NH2⁻ + e⁻", "eV": {"ωB97M-V": 10.77, "PBE0-D3(BJ)": 10.92, "r²SCAN-D4": 10.8, "B2GP-PLYP-D3(BJ)": 10.8, "CCSD(T)": 10.83}, "agreement": "They agree on its sign, and span 0.15 eV (1% of ωB97M-V's).", "of_which_eV": {"zero-point": -0.31, "spin–orbit": 0.0}}]}], "notes": ["In ωB97M-V the lowest dissociative ionisation here is e⁻ + BMe(NH2)2 → B(NH2)2⁺ + CH3 + 2 e⁻, at 10.20 eV. It's the lowest in the other methods too.", "In ωB97M-V the lowest dissociative attachment here is e⁻ + BMe(NH2)2 → B(NH2)2⁻ + CH3, at 4.49 eV. Another is lower in PBE0-D3(BJ)."]}, "structures": [{"species": "BMe(NH2)2", "spin": "singlet", "in_ωB97X-D3(BJ)": {"parts": [{"part": "B", "count": 1, "Hirshfeld_charge_e": 0.18}, {"part": "Me", "count": 1, "distances_Å": {"B–C": 1.588}, "Hirshfeld_charge_e": -0.09}, {"part": "NH2", "count": 2, "distances_Å": {"B–N": 1.422}, "Hirshfeld_charge_e": -0.04}], "angles_degrees": {"C–B–N": [120], "N–B–N": [120]}, "zero_point_energy_eV": 2.587, "atoms_Å": "B 0.000 0.000 0.000; C 1.133 -0.798 0.775; H 0.722 -1.541 1.465; H 1.816 -1.317 0.096; H 1.738 -0.106 1.371; N -1.261 0.218 0.619; H -1.474 -0.136 1.534; H -2.012 0.741 0.203; N 0.259 0.516 -1.299; H -0.398 1.057 -1.833; H 1.139 0.377 -1.762"}}, {"species": "BMe(NH2)2⁺", "spin": "doublet", "⟨S²⟩_in_ωB97M-V": 0.77, "starts_relaxed": {"by the learned potential": 26, "by DFT": 2}, "in_ωB97X-D3(BJ)": {"parts": [{"part": "B", "count": 1, "Hirshfeld_charge_e": 0.26, "Hirshfeld_spin": -0.01}, {"part": "Me", "count": 1, "distances_Å": {"B–C": 1.555}, "Hirshfeld_charge_e": 0.04, "Hirshfeld_spin": -0.01}, {"part": "NH2", "count": 2, "distances_Å": {"B–N": 1.439}, "Hirshfeld_charge_e": 0.35, "Hirshfeld_spin": 0.52}], "angles_degrees": {"C–B–N": [124], "N–B–N": [111]}, "zero_point_energy_eV": 2.562, "atoms_Å": "B 0.000 0.000 0.000; C 1.104 -0.788 0.761; H 0.687 -1.548 1.426; H 1.804 -1.283 0.085; H 1.688 -0.102 1.384; N -1.306 0.284 0.534; H -1.596 -0.047 1.450; H -2.028 0.817 0.059; N 0.157 0.556 -1.316; H -0.548 1.091 -1.813; H 1.015 0.440 -1.849"}}], "run_times": ["ωB97X-D3(BJ) relaxations of a neutral species, with its vibrations, and its single points in four functionals and with spin–orbit coupling, and its ions at that structure, its Hartree–Fock orbitals and its dipole in small fields, in PySCF, 5 runs (3 to 11 atoms): 35 to 400 s each on 4 vCPUs (AMD EPYC).", "CCSD(T) in a quadruple-zeta basis, in PySCF, 2 runs (11 atoms): 125 to 315 s each on 8 vCPUs (AMD EPYC).", "search over the ions' shapes, conformers and spins, with the learned potential OrbMol-v2, 5 runs (3 to 11 atoms): 16 to 33 s each on 4 vCPUs (AMD EPYC, Intel Xeon).", "ωB97X-D3(BJ) relaxations of a cation, with its vibrations, and its single points in four functionals and with spin–orbit coupling, in PySCF, 5 runs (3 to 11 atoms): 17 to 613 s each on 4 vCPUs (AMD EPYC).", "ωB97X-D3(BJ) relaxations of an anion, in PySCF (11 atoms): 246 s on 4 vCPUs (AMD EPYC).", "CCSD(T) in a quadruple-zeta basis, in PySCF, 12 runs (3 to 8 atoms): 9 to 129 s each on 4 vCPUs (AMD EPYC, Intel Xeon).", "ωB97X-D3(BJ) relaxations of an anion, with its vibrations, and its single points in four functionals and with spin–orbit coupling, in PySCF, 4 runs (3 to 8 atoms): 26 to 242 s each on 4 vCPUs (AMD EPYC)."]}